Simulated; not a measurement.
{"formula": "LaCu2Au10", "space_group": "Fmmm", "property": "relaxed structure and formation energy", "method": {"name": "r²SCAN", "program": "dft", "known_error": "On alloys and other crystals with few anions or none in our tests, it missed measured formation enthalpies by 0.05 eV per atom and volumes by 1.5% on average. Its competing phases and elements may have used any of our builds. Put on one zero, their energies agreed within 0.13 meV per atom in nine of ten, but about one magnetic run in fifty ended in another state."}, "notes": ["A learned potential took the relaxation's first steps, and DFT finished it. No distortion of lower symmetry was looked for, except any that an order of spins or orbitals brings, so the crystal may be unstable against one.", "The values with spin–orbit coupling rest on a further run, with no atom moved. All the others leave it out.", "The hull is built from a list of measured and predicted phases of these elements, in the same method. Most of those were relaxed by a learned potential and then loosely by DFT, which in a few left the potential's cell as it was.", "In our tests the cohesive energies of 22 transition metals missed by 0.4 eV per atom on average, and a compound carries its elements' errors in proportion.", "The states at the Fermi level are averaged over about 0.1 eV.", "A label such as Au1 counts that element's sites, in the structure's order.", "The formation energy is relative to double hcp La, fcc Cu and fcc Au.", "Our list of phases has no other structure of this formula, so none was compared."], "values": {"formation_energy_eV_per_atom": -0.273, "energy_above_hull_meV_per_atom": 9, "cohesive_energy_eV_per_atom": 3.81, "band_gap_eV": 0.0, "states_at_fermi_level_per_eV_per_atom": 0.31, "unenhanced_sommerfeld_coefficient_mJ_per_K2_per_mol_of_atoms": 0.73, "density_g_per_cm3": 15.65, "volume_Å3_per_atom": 18.25, "magnetic_order": "none", "formation_energy_with_spin_orbit_eV_per_atom": -0.276, "band_gap_with_spin_orbit_eV": 0.0, "states_at_fermi_level_with_spin_orbit_per_eV_per_atom": 0.33, "dimensions_of_bonding": 3, "is_polar": false, "nearest_neighbours_Å": {"Cu–Au": 2.65, "Au–Au": 2.72, "La–Au": 3.19}, "neighbours": {"La": "16 Au (4 at 3.19, 8 at 3.38 and 4 at 3.62 Å) and 4 Cu at 3.53 Å", "Cu": "8 Au (4 at 2.65 and 4 at 2.73 Å), 2 Cu at 2.72 Å and 2 La at 3.53 Å [icosahedron]", "Au1": "10 Au (2 at 2.72, 4 at 2.80 and 4 at 2.94 Å) and 2 La at 3.62 Å [icosahedron]", "Au2": "2 Cu at 2.65 Å, 8 Au at 2.78 to 3.25 Å and 2 La at 3.38 Å [distorted icosahedron]", "Au3": "2 Cu at 2.73 Å, 9 Au at 2.84 to 3.29 Å and 1 La at 3.19 Å"}, "lowest_mixture_of_other_formulas": [{"formula": "LaAu6", "space_group": "C2/c", "share_of_atoms": 0.538, "formation_energy_eV_per_atom": -0.484, "structure_is_by_analogy": true}, {"formula": "CuAu2", "space_group": "I4/mmm", "share_of_atoms": 0.462, "formation_energy_eV_per_atom": -0.046, "structure_is_from": "Alexandria"}], "energy_above_that_mixture_meV_per_atom": 9}, "structure": {"cell": {"a": 5.433, "b": 13.031, "c": 13.404}, "sites": [["La", "4a", 0, 0, 0], ["Cu", "8e", 0.25, 0.25, 0], ["Au", "8d", 0.25, 0, 0.25], ["Au", "16m", 0, 0.1123, 0.3962], ["Au", "16m", 0, 0.1787, 0.1628]], "relaxed_in": "r²SCAN", "before_relaxation": {"source": "a calculated one from the Alexandria database", "space_group": "Fmmm", "cell": {"a": 5.502, "b": 13.213, "c": 13.488}, "sites": [["La", "4a", 0, 0, 0], ["Cu", "8e", 0.25, 0.25, 0], ["Au", "8d", 0.25, 0, 0.25], ["Au", "16m", 0, 0.1124, 0.396], ["Au", "16m", 0, 0.1782, 0.1636]]}}, "notes_on_the_results": {"notes": ["The relaxed crystal is itself among the listed phases, one from Alexandria.", "No lower state came from starting with parallel spins."]}, "run_times": {"relaxation_and_ground_state": ["The learned potential PET-MAD, first guess at the structure, which DFT may not use (13 atoms): 15 s on 4 vCPUs (AMD EPYC).", "r²SCAN single point, 2 runs (13 atoms): 10 s (45 k-points, spin-polarised) and 15 s (160 k-points, light settings) on 4 vCPUs (AMD EPYC).", "r²SCAN single point, 3 runs (13 atoms): from 9 s (160 k-points, spin-polarised, light settings) to 15 s (384 k-points) on 16 vCPUs, summing to 33 s.", "r²SCAN relaxation, 2 runs (13 atoms): 15 s (160 k-points, 6 steps) and 21 s (384 k-points, 5 steps) on 16 vCPUs (AMD EPYC).", "r²SCAN single point with band energies (13 atoms, 180 k-points, bands at 160 k-points): 16 s on 16 vCPUs (AMD EPYC).", "r²SCAN single point with density of states (13 atoms, 81 k-points, 648-point k-mesh for the density of states): 16 s on 16 vCPUs (AMD EPYC).", "r²SCAN+SOC single point with density of states (13 atoms, 81 k-points, 648-point k-mesh for the density of states): 44 s on 16 vCPUs (AMD EPYC).", "Together these used 41 vCPU-minutes."]}}